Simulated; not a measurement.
{"formula": "HgCdSe2", "space_group": "Pmn2_1", "property": "pair of antisites", "of": {"defect": "Cd and Hg on each other's sites", "charge": 0}, "method": {"name": "r²SCAN+rVV10 supercell, relaxed in a fixed cell", "program": "dft", "known_error": "It wasn't checked against measurement; in our tests larger cells changed it by up to 0.52 eV, and may change it by more where the two atoms aren't neighbours or leave their sites."}, "notes": ["Two nearby atoms of unlike elements, from among Cd and Hg, were exchanged in a supercell of 64 atoms that repeats every 13.5 Å, and all atoms were relaxed in the fixed cell.", "Only the neutral defect was calculated, though in a crystal with a gap a charged one may cost less.", "The values leave out spin–orbit coupling.", "The remaining notes are on the crystal's structure and ground state.", "The ground state's two gaps alone don't show whether spin–orbit coupling has inverted the bands."], "caution": "The crystal's structure or ground state is in some doubt; see the notes after the results.", "values": {"energy_to_exchange_two_nearby_atoms_eV": 0.01}, "structure": {"cell": {"a": 4.334, "b": 7.478, "c": 7.086}, "sites": [["Hg", "2a", 0, 0.085, 0], ["Cd", "2a", 0, 0.4171, 0.4987], ["Se", "2a", 0, 0.0841, 0.6236], ["Se", "2a", 0, 0.4206, 0.1254]], "relaxed_in": "r²SCAN+rVV10", "starting_structure": "a calculated one from the Alexandria database"}, "ground_state": {"method": "r²SCAN+rVV10", "program": "dft", "energy_above_hull_meV_per_atom": 18, "magnetic_order": "none"}, "notes_on_the_results": {"notes": ["The cheapest pair is Cd–Hg (4.31 Å), whose exchange takes 0.01 eV.", "The mean distance to the atoms that were nearest to each site goes from 2.64 to 2.66 Å with Hg on Cd's site (4 Se) and from 2.66 to 2.64 Å with Cd on Hg's site (4 Se).", "The crystal's gap in r²SCAN+rVV10 is 0.15 eV, and the swap leaves no level deep in it, and no free electrons or holes.", "A learned potential (PET-OMat) gave DFT its first guesses, and found no other low minimum by pushing the atoms around this pair, leaving aside any in which it goes back. Also relaxed: Cd–Hg (4.32 Å), at the same energy; Cd–Hg (4.33 Å), at the same energy.", "The remaining notes are on the crystal's structure and ground state.", "In r²SCAN+rVV10, a gap as narrow as this crystal's is often half the real one, or less."]}, "run_times": {"this_property": ["The learned potential PET-OMat, relaxations of a supercell with an antisite pair (64 atoms, 3 defect positions): 37 s on 16 vCPUs (AMD EPYC).", "r²SCAN+rVV10 relaxation in a fixed cell, 4 runs (64 atoms, 8 k-points): from 55 s to 3.3 min (both of those: 3 steps) on 16 vCPUs, summing to 6.5 min.", "r²SCAN+rVV10 single point, 9 runs (64 atoms): from 52 s to 2.0 min (both of those: 8 k-points, spin-polarised) on 16 vCPUs, summing to 14 min.", "r²SCAN+rVV10 single point, 2 runs (8 atoms): 13 s (64 k-points) and 22 s (216 k-points) on 4 vCPUs (AMD EPYC).", "Together these used 5.5 vCPU-hours.", "Its runs, timed or not, include those on the perfect crystal."]}}